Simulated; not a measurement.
{"formula": "Zr2VN2", "space_group": "C2/m", "property": "band gap", "method": {"name": "HSE06, without phonons or spin–orbit coupling", "program": "dft", "known_error": "In our tests HSE06 closed several narrow gaps, of up to 0.3 eV, and an optical one of 0.75 eV. A zero can also be false where the real crystal has a lower symmetry."}, "notes": ["The calculation keeps the crystal's symmetry, so it could miss a gap that needs orbitals or charges to order, or atoms to pair."], "structure": {"cell": {"a": 10.047, "b": 4.643, "c": 6.149, "beta": 115.75}, "sites": [["Zr", "4i", 0.0246, 0, 0.2732], ["Zr", "4i", 0.3222, 0, 0.8911], ["V", "4i", 0.3614, 0, 0.3939], ["N", "4i", 0.1724, 0, 0.0898], ["N", "4i", 0.4923, 0, 0.7432]], "relaxed_in": "r²SCAN", "starting_structure": "a calculated one from the Alexandria database"}, "values": {"band_gap_eV": 0.0}, "ground_state": {"method": "r²SCAN", "program": "dft", "energy_above_hull_meV_per_atom": 38, "band_gap_eV": 0.0, "magnetic_order": "none"}, "run_times": {"this_property": ["HSE06 single point with band energies (10 atoms, 135 k-points, bands at 13 k-points): 25 s on 16 vCPUs (AMD EPYC).", "HSE06 single point (10 atoms, 135 k-points): 17 s on 16 vCPUs (AMD EPYC).", "Together these used 11 vCPU-minutes."]}}